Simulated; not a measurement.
{"series": "The residual resistivity of TiSi2 (C54) with N between the sites", "what_changes": "their number", "about": "These values are gathered from the members' own records, and the series may have further members that aren't given here. A pair of members is compared in the methods that have both. The methods disagree on it if two put it in opposite orders, each by more than any stated margin, and it's otherwise too close to tell if one is within that margin. Signs are counted likewise. A percentage is null where the mean size is within the margin. Agreement between methods doesn't show that they're right.", "quantities": [{"quantity": "the residual resistivity, in µΩ·cm", "methods_and_checks": ["The Kubo–Greenwood formula on plane-wave DFT in VASP, with our own extrapolation from an added scattering rate η to none, in three random supercells of about 200 sites, with their atoms at rest after relaxations by a learned potential and then PBEsol. That potential alone chose the place between the sites. The cells' scatter leaves a value unsure by several per cent or more, in all the methods alike, so close members' order is unsure. We didn't calculate whether a crystal would hold so much disorder. We compared about 680 of our results with about 3 defects for each 100 sites, in PBEsol, with the dilute limit by another method and program, which they needn't match exactly. In hosts with ample carriers, about 530 defects with no spin gave a median of 0.99 times that limit, with four fifths between 0.78 and 1.22 times, and all between 0.3 and 2.5. Another 70 weak scatterers, whose limit is under 5 µΩ·cm, gave 0.8 to 2.3 times, and 34 that were run with spin 0.2 to 1.9. In semimetals and other hosts with few carriers, 46 gave 0.1 to 3.3 times. That leaves out the cases that we call unresolved and ten whose guests lay in another place, and no larger amount was compared. The functionals share these errors, so their spread is no bound on them. This method narrowly passed its lab check on crystals. r²SCAN (or PBEsol, for three with moments) was off by a factor of 1.32 on average, where our limit for passing is 1.35, against the measured residual resistivities of 21 crystals with 2 to 26% of vacancies or solutes. It gave 0.6 to 1.3 times the measured value, but 3.5 times for one nitride whose perfect crystal is unstable. It put in the right order all ten pairs that differ only in amount, and whose measured values differ by over 20%. None had interstitials or exchanged atoms, and none was of NiAl, TiN, Ru, Mo, Rh or Ir."], "members": [{"member": "2.9 for each 100 of all its sites", "r²SCAN": 44.0, "PBEsol": 44.7, "LDA": 44.9}, {"member": "6.2 for each 100 of all its sites", "r²SCAN": 97.0, "PBEsol": 97.6, "LDA": 98.2}, {"member": "11.9 for each 100 of all its sites", "note": "A cell changed its shape by 4%, which a film's surroundings might not allow.", "r²SCAN": 165.0, "PBEsol": 162.0, "LDA": 163.0}], "agreement": {"margin": 2.0, "all methods": {"on_each_member's_sign": {"agree": 3, "disagree": 0}, "on_each_pair's_order": {"agree": 3, "disagree": 0}}, "PBEsol against r²SCAN": {"on_each_member's_sign": {"agree": 3, "disagree": 0}, "on_each_pair's_order": {"agree": 3, "disagree": 0}, "mean_difference": -0.567, "mean_absolute_difference_as_percent_of_the_mean_size": 1.4, "mean_absolute_difference_in_changes_between_members_as_percent_of_their_mean_size": 3.1}, "LDA against r²SCAN": {"on_each_member's_sign": {"agree": 3, "disagree": 0}, "on_each_pair's_order": {"agree": 3, "disagree": 0}, "mean_difference": 0.0333, "mean_absolute_difference_as_percent_of_the_mean_size": 1.3, "mean_absolute_difference_in_changes_between_members_as_percent_of_their_mean_size": 2.6}}}]}